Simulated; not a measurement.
{"formula": "La8Ir3Pt2", "space_group": "P-1", "property": "plasma frequency and Fermi velocity", "method": {"name": "r²SCAN", "program": "The DFT code and BoltzTraP2 26.3.1", "known_error": "In our tests on 28 metals, its plasma frequencies missed the measured ones by 13% in the median and were mostly too high, most of all in the magnets Fe and FeSn, at 1.7 and 2.6 times the measured."}, "notes": ["BoltzTraP2 interpolated the bands from 12898 irreducible k-points. The sums over the Fermi surface are at 300 K, without spin–orbit coupling. The plasma frequency is Drude's, unscreened. All electrons are taken to have one mean free path λ, which isn't calculated. Correlations that make electrons heavier are left out."], "structure": {"cell": {"a": 7.373, "b": 7.676, "c": 8.241, "alpha": 104.26, "beta": 114.46, "gamma": 96.55}, "sites": [["La", "2i", 0.1791, 0.4052, 0.7034], ["La", "2i", 0.2317, 0.9266, 0.799], ["La", "2i", 0.3028, 0.3715, 0.2038], ["La", "2i", 0.3034, 0.8757, 0.2546], ["Ir", "1a", 0, 0, 0], ["Ir", "2i", 0.477, 0.7046, 0.0355], ["Pt", "2i", 0.2899, 0.666, 0.5103]], "relaxed_in": "r²SCAN", "starting_structure": "a calculated one from the Alexandria database"}, "values": {"plasma_frequency_eV": 1.98, "rms_fermi_velocity_1e5_m_per_s": 2.45, "resistivity_times_mean_free_path_1e-16_ohm_m2": 33.1, "lowest_plasma_frequency_eV": 1.87, "highest_plasma_frequency_eV": 2.03, "resistivity_times_mean_free_path_along_best_axis_1e-16_ohm_m2": 30.4, "resistivity_times_mean_free_path_along_worst_axis_1e-16_ohm_m2": 37.2}, "ground_state": {"method": "r²SCAN", "program": "dft", "energy_above_hull_meV_per_atom": 45, "magnetic_order": "none"}, "notes_on_the_results": {"notes": ["The plasma frequency is 2.03 eV at 23° from [1−10], 2.02 at 15° from c and 1.87 at 17° from [111], with a root mean square of 1.98. On their own k-mesh, these sums have 0.76 states per eV and atom at the Fermi level.", "The resistivity times λ is 30.4 × 10⁻¹⁶ Ω m² at 16° from [10−1], 32.4 at 18° from [1−11] and 37.2 at 18° from the normal to the ac plane, with a harmonic mean of 33.1."]}, "run_times": {"this_property": ["r²SCAN single point with band energies, 30 runs (13 atoms, 150 k-points): from 39 s (bands at 106 k-points) to 2.3 min (bands at 714 k-points) on 16 vCPUs, summing to 43 min.", "BoltzTraP2, band interpolation and Boltzmann transport, 4 runs (13 atoms, 8 bands): from 3 s (106 irreducible k-points) to 23 s (2,144 irreducible k-points) on 4 vCPUs (AMD EPYC), summing to 34 s.", "BoltzTraP2, band interpolation and Boltzmann transport, 2 runs (13 atoms, 8 bands): 76 s (6,002 irreducible k-points) and 7.1 min (12,898 irreducible k-points) on 32 vCPUs.", "Together these used 16 vCPU-hours."]}}